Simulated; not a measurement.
{"formula": "Ca2MnGa3", "space_group": "P6_3/mmc", "property": "magnetocrystalline anisotropy and orbital moments", "method": {"name": "r²SCAN with spin–orbit coupling, in the projected form, by second variation, summed by tetrahedra, without the spins' canting", "program": "dft", "known_error": "On 20 ferromagnetic metals in our tests, given their measured structures and orders, it had the measured easy direction for 16 and the anisotropy constant within a factor of two for 10, but another order can reverse its sign. r²SCAN has no unique form for spins that can tilt. On 60 random magnets with small cells, in the DFT code but with smearing, older PAW data and coarser k-meshes, the spin–orbit part in its multicollinear form, which we trust less, differed from the projected form's by a median of 21%, and had the other sign for 6."}, "notes": ["These values belong to the calculated collinear order, which may well not be the real one, and another order would have others.", "The anisotropy is for 0 K, and includes the dipolar energy. We haven't tested the orbital moments against measurements.", "The remaining notes are on the crystal's structure and ground state.", "r²SCAN can give a metal moments that are too large, or that the real one lacks, and can choose the wrong order."], "caution": "The crystal's structure or ground state is in some doubt; see the notes after the results.", "structure": {"cell": {"a": 5.681, "c": 8.645}, "sites": [["Ca", "4f", "1/3", "2/3", 0.0584], ["Mn", "2a", 0, 0, 0], ["Ga", "6h", 0.8349, 0.6698, 0.25]], "relaxed_in": "r²SCAN", "starting_structure": "a calculated one from the Alexandria database"}, "values": {"anisotropy_constant_MJ_per_m3": 0.1, "anisotropy_energy_meV_per_magnetic_atom": 0.077, "easy_axis": "c", "direction_is_clear_of_the_k_point_error": true, "orbital_moments_μB": {"spins along c": {"Mn": 0.009}, "spins along a": {"Mn": 0.012}}}, "ground_state": {"method": "r²SCAN", "program": "dft", "energy_above_hull_meV_per_atom": 18, "magnetic_order": "antiferromagnetic"}, "notes_on_the_results": {"notes": ["In the calculated order, spins are parallel out to 4.32 Å, and opposed in 2/3 of the Mn–Mn pairs at 5.68 Å and in 2/3 at 7.14 Å. The real crystal's pattern can be another.", "Spin–orbit coupling is added to the collinear state by second variation. In r²SCAN the spin moments within atomic spheres are Mn ±3.77, Ga ±0.08 μB.", "The easiest direction is c. Spins along a cost 0.077 meV per magnetic atom more, and along [120], the hardest, 0.077. The barrier between the first two is K = 0.102 MJ/m³, to within about 0.004 from the k-points and how they are summed. The order has less symmetry than the crystal, and this is for the domain whose spins are reversed by the shortest step along [110] and kept by that along a.", "In meV per magnetic atom, the energy along a less that along c is made of +0.063 from spin–orbit coupling in second variation with smearing, −0.003 from removing the smearing and +0.018 from the dipolar fields between the atoms (without a sample's shape). Half the change in each element's spin–orbit energy is Ca +0.000, Mn −0.005, Ga +0.067. That splits what two elements cause together equally between them, and would add up to the first part if second order were exact.", "Orbital moments are means over a site's atoms, projected on orthogonalised (Löwdin) atomic orbitals, in second variation, and positive where parallel to the atom's spin.", "The dipolar part is summed over the spin density of the run without spin–orbit coupling. It leaves out each atom's field on itself, taking an atom to be all the points that lie nearest to it. With touching spheres as the atoms, it would be +0.014 meV per magnetic atom, in place of +0.018.", "In its projected form, r²SCAN sees the spin density only along the direction that is being tested, so a tilt of the spins away from that direction has no exchange field. Symmetry lets the spins cant when they lie along some of these directions. The projected form leaves out the energy of that canting, which can exceed the whole anisotropy, and reverse its sign.", "The finest k-mesh has 864 points. The directions' energies are summed on it by tetrahedra, which have no smearing but converge more slowly with the k-mesh. The density, the spin and orbital moments and the elements' shares have a Gaussian smearing of 0.1 eV. The PAW data and the cutoff, of 528 eV, are the defaults of the DFT code.", "The remaining notes are on the crystal's structure and ground state.", "A non-collinear magnetic order, of which none was calculated, is likely to be lower.", "In its magnetic order, a distortion strains the crystal by up to 0.3% and shifts atoms by up to 0.03 Å, which is averaged out in the structure that is given."]}, "run_times": {"this_property": ["r²SCAN single point (24 atoms, 108 k-points, spin-polarised): 24 s on 8 vCPUs (Intel Xeon).", "NumPy and SciPy, dipolar sum over the spin density: 9 s on 8 vCPUs (Intel Xeon).", "r²SCAN single point with force-theorem magnetic anisotropy, continued from the converged state (24 atoms, 108 k-points, 864-point k-mesh for the non-self-consistent bands, spin-polarised): 9.4 min on 8 vCPUs (Intel Xeon).", "Together these used 80 vCPU-minutes."]}}